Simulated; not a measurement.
{"formula": "TaON", "space_group": "P2_1/c", "property": "lattice thermal conductivity", "of": {"temperature_K": 600}, "method": {"name": "the phonons' Boltzmann equation with three-phonon, four-phonon and isotope scattering, and wave-like tunnelling between branches, on forces from r²SCAN", "program": "Our DFT code, phono3py 4.13 and FourPhonon 1.3, with our own scripts for the force constants", "known_error": "In our test of r²SCAN near 300 K on 44 crystals that are bonded in three dimensions, it lay typically 13% above single crystals' measured values and 50% above polycrystals', and one in ten was off by a factor of 2."}, "notes": ["The crystal is taken as perfectly ordered, and any mixing of its elements on one kind of site, as in a solid solution, would usually lower the conductivity, and greatly if their masses differ widely.", "The conductivity is a mean over directions, for the perfect lattice as it is at 0 K, whether or not that survives to this temperature.", "The force constants were fitted to the forces in 118 randomly displaced supercells, with Born charges found by perturbation theory in our DFT code with r²SCAN.", "The strongest bonds set the cubic forces' share, which says little of a loosely held atom.", "The carriers' medians are weighted by the heat that each mode carries, and that of the free path needn't be the product of the other two. These medians follow whichever modes still carry the heat, so more scattering can raise them.", "Branches are counted from the lowest at each wavevector.", "The phonons' mesh has 729 wavevectors, and a listed mode's share of the heat is that of all its equivalent wavevectors together. The modes nearest Γ also stand for the longer waves that the mesh misses, so their shares, and those of the lowest frequencies, depend on the mesh.", "Tunnelling between branches is in the conductivity, and is left out of the shares of the heat and of the medians. Tunnelling isn't calculated again for any figure in grains, with one isotope or without four-phonon scattering.", "The grains' walls are taken to scatter every phonon.", "Wavevectors q are in the reciprocal axes of the conventional cell.", "The values leave out spin–orbit coupling.", "The remaining notes are on the crystal's structure and ground state.", "The gap in r²SCAN is typically 20 to 30% too narrow, by our tests."], "caution": "The crystal's structure or ground state is in some doubt; see the notes after the results.", "structure": {"cell": {"a": 4.971, "b": 5.035, "c": 5.186, "beta": 99.63}, "sites": [["Ta", "4e", 0.2069, 0.0453, 0.2839], ["O", "4e", 0.4378, 0.1742, 0.653], ["N", "4e", 0.0558, 0.744, 0.5211]], "relaxed_in": "r²SCAN", "starting_structure": "a measured one from the Crystallography Open Database"}, "values": {"conductivity_W_per_m_K": 11, "conductivity_by_axis_W_per_m_K": {"a": 11, "b": 11, "c": 11}, "principal_conductivities_W_per_m_K": [10, 11, 11], "isotopically_pure_conductivity_W_per_m_K": 11, "conductivity_in_100_nm_grains_W_per_m_K": 7.8, "lattice_thermal_diffusivity_mm2_per_s": 3.1, "isochoric_heat_capacity_MJ_per_m3_K": 3.51, "heat_carriers": {"median_free_path_nm": 26, "median_speed_km_per_s": 3.2, "median_lifetime_ps": 7.5, "percent_of_heat_capacity_that_carries_half_the_heat": 1.4}, "frequency_below_which_heat_is_carried_cm-1": {"50%": 92, "90%": 311}, "percent_of_heat_by_frequency_cm-1": {"0 to 100": 55, "100 to 200": 28, "200 to 300": 7, "300 to 400": 2, "400 to 500": 3, "500 to 600": 3, "over 600": 2}, "percent_of_heat_by_branch": {"1": 21, "2": 25, "3": 21, "4": 2, "5": 2, "6": 2, "7 to 36": 26}, "modes_that_carry_the_most_heat": [{"branch": 3, "at": "q = (1/9, 0, 0)", "equivalent_wavevectors": 2, "frequency_cm-1": 51, "speed_km_per_s": 6.7, "lifetime_ps": 34, "percent_of_heat": 2.4}, {"branch": 3, "at": "q = (0, 1/9, 0)", "equivalent_wavevectors": 2, "frequency_cm-1": 53, "speed_km_per_s": 7.0, "lifetime_ps": 29, "percent_of_heat": 2.3}, {"branch": 3, "at": "q = (0, 0, 1/9)", "equivalent_wavevectors": 2, "frequency_cm-1": 49, "speed_km_per_s": 6.7, "lifetime_ps": 33, "percent_of_heat": 2.2}, {"branch": 2, "at": "q = (1/9, 1/9, 0)", "equivalent_wavevectors": 4, "frequency_cm-1": 41, "speed_km_per_s": 3.7, "lifetime_ps": 50, "percent_of_heat": 1.9}, {"branch": 2, "at": "q = (0, 1/9, 1/9)", "equivalent_wavevectors": 4, "frequency_cm-1": 40, "speed_km_per_s": 3.8, "lifetime_ps": 46, "percent_of_heat": 1.8}, {"branch": 2, "at": "q = (1/9, 0, −1/9)", "equivalent_wavevectors": 2, "frequency_cm-1": 37, "speed_km_per_s": 4.3, "lifetime_ps": 57, "percent_of_heat": 1.6}, {"branch": 2, "at": "q = (0, 0, 1/9)", "equivalent_wavevectors": 2, "frequency_cm-1": 23, "speed_km_per_s": 3.8, "lifetime_ps": 69, "percent_of_heat": 1.5}, {"branch": 3, "at": "q = (0, 1/9, 1/9)", "equivalent_wavevectors": 4, "frequency_cm-1": 67, "speed_km_per_s": 6.2, "lifetime_ps": 14, "percent_of_heat": 1.4}], "heat_capacity_weighted_anharmonic_linewidth_percent_of_frequency": 2.1, "cubic_forces_at_classical_thermal_displacements_percent_of_harmonic": 15, "four_phonon_percent_of_heat_carrying_phonons_scattering": 5, "tunnelling_percent_of_conductivity": 5}, "ground_state": {"method": "r²SCAN", "program": "our DFT code", "energy_above_hull_meV_per_atom": 0, "magnetic_order": "none"}, "notes_on_the_results": {"notes": ["The direction of the lowest principal value lies 32° from a.", "The conductivity would be 5% higher without four-phonon scattering, and unchanged in the relaxation-time approximation.", "Our own correction for the longest sound waves, which phono3py's mesh samples poorly, gives 11% of the conductivity.", "A separate calculation of its harmonic spectrum, by frozen waves, found no imaginary mode at its own wavevectors.", "The remaining notes are on the crystal's structure and ground state.", "Only estimates put some other structures of this formula higher, so one may still be lower. They rest partly on a stored DFT result in ABINIT's r²SCAN, shifted by a fit to the scale of our DFT code's r²SCAN, and partly on a structure that a learned potential relaxed, and DFT didn't."]}, "run_times": {"this_property": ["Drawing of randomly displaced supercells: 1 s on 4 vCPUs (AMD EPYC).", "Our DFT code, r²SCAN single point, 42 runs: from 6 s (36 atoms, 24 k-points) to 67 s (60 atoms, 12 k-points) on 16 vCPUs, summing to 9.1 min.", "Our DFT code, r²SCAN single point, 80 runs: from 7 s (36 atoms, 2×2×2 k-mesh) to 33 s (60 atoms, 6 k-points) on 4 vCPUs (AMD EPYC), summing to 19 min.", "Our DFT code, r²SCAN DFPT permittivity and Born charges with their ground state (12 atoms, 120 k-points, 480-point k-mesh for the field's response in a reduced basis): 1.7 min on 16 vCPUs (AMD EPYC).", "phono3py and FourPhonon, phonon Boltzmann transport with three-phonon scattering and randomly sampled four-phonon processes, after a fit of force constants to given forces (12 atoms, 729 three-phonon q-points): 6.1 min on 16 vCPUs (AMD EPYC).", "Together these used 5.8 vCPU-hours."]}}